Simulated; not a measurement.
{"material": "amorphous SiO₂/largely crystalline HfO₂ with an oxide layer of 50% B and 50% V", "family": "dipole layers between amorphous silica and largely crystalline hafnia", "design": {"dopant": "B", "codopant": "V", "share": 50}, "added_cations_1e14_per_cm2": {"B": 3.63, "V": 3.63}, "method": "Learned potentials made this structure. NEP89 quenched the two films, and PET-MAD relaxed them, and then, with every mass set to 25 u, melted the middle of the stack at 5000 K, held it at 3200 K for 4.5 ps, cooled it to 1400 K in 9 ps and then to 100 K, and relaxed it. r²SCAN at 500 eV (PAW, Γ point, dipole correction) then relaxed it for up to 12 steps, towards 0.12 eV/Å. Atoms tagged 0 stayed where the potentials put them, and those tagged 2 moved as one body. The undoped stacks' and crystalline oxides' values were calculated beforehand in the DFT code, with the same PAW files. A threshold shift is the vacuum step of a blank, which is the same stack with a layer of HfO₂, less this stack's.", "check_against_measurements": "This method missed its check: for six elements, differences between mean shifts were 0.32 V off, where 0.25 was allowed and predicting no change gives 0.44. That supports a large change's direction, and not its size. The other quantities are unchecked. No measured shift was compared for B. No measured shift was compared for V.", "limits": "There is no silicon channel, gate metal or fixed charge, and the layer was put at the interface by hand. The potentials have no explicit long-range electrostatics. PET-MAD's energies favour large dipoles more than r²SCAN's do, so it probably exaggerates differences between layers. The slab's free faces can set its gap. The melt's height is fixed by an assumed volume for each oxide, which the added thickness mostly repeats.", "note": "This is one small glass. Its step scatters from glass to glass by 0.6 to 1.2 V, depending on the layer, so only the mean of many is a prediction. A state's shares are as the DFT code divides it among the atoms, and another division would give other shares.", "zero_of_the_shifts": "The blank only adds HfO₂ to HfO₂, which should shift nothing, yet its vacuum step lies 0.26 ± 0.05 V from that of the stack with no layer, for an unknown cause. So the zero of these shifts is unsure by about that much, and those from the blank were mostly more negative than the measured ones. This layer's mean shift is negative from the blank and positive from the stack with no layer, so the calculation doesn't show which way it moves a threshold.", "threshold_shift_of_all_cells_V": {"mean": -0.164, "standard_error": 0.074, "cells": 119, "mean_from_the_stack_with_no_layer": 0.111}, "r2SCAN": {"vacuum_step_hafnia_less_silica_eV": -0.955, "slab_gap_eV": 1.618, "highest_filled_state_shares": {"Si": 0.0, "O": 0.95, "Hf": 0.05, "V": 0.0, "B": 0.0}, "lowest_empty_state_shares": {"Si": 0.01, "O": 0.27, "Hf": 0.01, "V": 0.71, "B": 0.01}, "threshold_shift_V": -0.828, "largest_force_left_eV_per_angstrom": 0.623, "dopants": {"B": {"effective_coordination_number": 3.12, "oxygen_bond_angstrom": 1.392, "share_of_its_oxygens_on_Si": 0.58, "share_of_its_oxygens_on_Hf": 0.5}, "V": {"effective_coordination_number": 3.79, "oxygen_bond_angstrom": 1.706, "share_of_its_oxygens_on_Si": 0.4, "share_of_its_oxygens_on_Hf": 0.33}}, "Si_O_Si_bridges": 39, "oxygens_on_one_Si": 18, "O_O_bonds": 0}, "structure_from_the_learned_potentials": {"cell_angstrom": [10.5, 10.5, 29.0], "elements": "Si Si Si O O Si O Si O O O O O Si O Si O Si O O O Si O O Si O O O O O Si Si Si O Si Si O Si O O O O Si O Si O O O O O Si Si O O O Si Si O O O Si O O Si O O O O O O O O O O Hf O Hf Hf Hf O O Hf O O O O O O Hf Hf O Hf Hf O O Hf Hf O O Hf Hf Hf O O O Hf O Hf O Hf Hf O O O O O Hf O O Hf O O O O O O O O O O Hf O O O O O Hf O O Hf O O O Hf O O O V V V O B O O O B B O O O B V O O O O O O", "tags": "011111111000010101011101111100100011001111100111110000000001000010010111211122221121122112212122121221212111221211121122111121211211222121222221111111111111111111111111", "positions_angstrom": [[6.223, 4.49, 6.374], [6.327, 4.659, 9.431], [8.293, 2.584, 10.581], [4.479, 2.837, 11.719], [8.953, 6.982, 12.859], [1.543, 5.583, 10.527], [1.01, 4.829, 9.23], [10.395, 7.3, 12.23], [0.378, 5.886, 11.621], [4.187, 0.811, 5.723], [7.568, 8.087, 5.825], [6.368, 3.982, 7.902], [7.666, 4.291, 5.626], [10.46, 1.144, 16.796], [9.73, 7.758, 7.306], [3.599, 1.516, 11.59], [4.166, 2.169, 7.917], [5.258, 4.846, 14.424], [9.373, 4.705, 7.56], [8.488, 2.61, 12.166], [2.034, 1.876, 11.595], [1.352, 3.852, 14.504], [4.89, 8.663, 6.178], [5.061, 8.793, 16.785], [3.912, 8.368, 11.522], [6.952, 6.139, 9.825], [3.228, 3.969, 16.88], [6.766, 9.131, 10.357], [3.679, 10.112, 8.017], [10.27, 10.38, 7.034], [7.3, 10.301, 9.312], [9.988, 9.17, 8.047], [6.169, 7.696, 6.634], [6.127, 0.39, 8.199], [6.263, 7.644, 9.822], [4.191, 4.389, 11.496], [9.416, 6.224, 5.276], [9.2, 7.764, 5.771], [9.568, 3.159, 9.75], [2.633, 4.724, 11.306], [1.498, 1.61, 17.252], [0.104, 8.412, 11.067], [1.446, 8.491, 10.108], [8.571, 9.499, 8.724], [10.389, 3.931, 8.573], [4.728, 7.63, 10.359], [7.865, 1.084, 10.11], [7.062, 3.568, 10.32], [2.035, 6.997, 9.92], [3.201, 7.245, 12.481], [9.216, 4.729, 5.93], [3.746, 9.859, 6.397], [6.428, 7.874, 8.257], [5.076, 3.48, 5.768], [2.205, 9.547, 5.856], [0.645, 10.102, 5.7], [0.906, 2.618, 6.031], [0.977, 9.071, 8.668], [0.717, 1.18, 5.228], [4.836, 4.8, 10.071], [3.995, 2.358, 6.297], [5.842, 6.102, 6.335], [2.51, 2.918, 5.905], [4.596, 0.791, 8.68], [4.25, 0.818, 10.259], [0.59, 2.769, 7.651], [10.373, 3.712, 5.354], [2.664, 9.241, 10.905], [10.183, 8.895, 5.005], [4.712, 6.027, 15.381], [3.894, 0.725, 12.982], [3.822, 1.677, 16.513], [9.803, 4.616, 22.173], [4.893, 0.549, 20.292], [6.073, 1.997, 16.309], [4.67, 3.208, 19.875], [1.054, 0.481, 22.466], [6.303, 8.39, 23.562], [2.799, 3.143, 23.565], [6.303, 9.864, 22.173], [0.266, 3.552, 18.989], [1.073, 4.688, 17.687], [6.302, 1.891, 21.98], [4.889, 9.16, 12.562], [4.401, 8.302, 19.868], [4.551, 1.847, 23.938], [1.053, 1.852, 23.938], [7.906, 3.296, 20.04], [6.293, 2.148, 19.83], [9.803, 3.145, 23.565], [2.804, 9.866, 22.179], [9.971, 7.033, 19.76], [6.3, 3.142, 23.564], [0.65, 3.124, 13.216], [1.053, 7.1, 23.938], [9.806, 8.394, 23.567], [4.887, 9.858, 18.774], [2.803, 1.894, 21.979], [3.055, 7.363, 17.684], [4.552, 0.48, 22.464], [4.55, 5.728, 22.458], [8.244, 10.164, 18.395], [6.306, 7.14, 21.976], [8.064, 6.354, 20.155], [8.049, 1.847, 23.936], [9.028, 1.556, 13.72], [6.31, 0.819, 18.056], [1.032, 9.926, 18.864], [8.054, 7.097, 23.932], [1.052, 5.733, 22.462], [6.221, 7.119, 19.837], [1.049, 4.294, 23.991], [10.477, 6.281, 18.002], [1.012, 5.941, 20.458], [9.314, 1.536, 17.937], [4.551, 4.288, 23.986], [9.597, 2.332, 19.928], [4.677, 5.823, 20.304], [9.809, 1.896, 21.981], [2.804, 8.392, 23.565], [6.389, 6.943, 12.302], [8.074, 0.679, 20.162], [7.506, 2.017, 15.057], [6.765, 8.859, 18.946], [8.051, 4.289, 23.987], [6.125, 3.377, 17.677], [9.805, 9.866, 22.178], [9.568, 8.957, 19.226], [7.702, 9.969, 16.329], [6.302, 4.614, 22.173], [2.812, 6.864, 19.89], [6.882, 5.116, 14.243], [4.554, 7.095, 23.931], [2.802, 7.143, 21.978], [9.813, 7.146, 21.979], [0.49, 4.168, 15.819], [8.052, 5.728, 22.46], [0.681, 0.751, 20.19], [2.8, 4.616, 22.176], [8.052, 0.478, 22.465], [4.555, 9.537, 23.99], [8.051, 9.538, 23.99], [1.055, 9.542, 23.995], [4.55, 4.494, 18.463], [5.54, 10.427, 14.493], [0.137, 0.907, 12.637], [10.212, 1.574, 15.321], [4.392, 7.276, 16.706], [2.283, 7.046, 13.939], [7.123, 9.611, 14.814], [2.621, 2.906, 14.794], [0.973, 1.925, 12.482], [2.982, 10.483, 18.018], [8.202, 10.153, 13.656], [0.759, 7.793, 13.539], [2.782, 1.102, 17.225], [3.517, 3.084, 15.833], [4.66, 4.98, 12.937], [4.924, 3.399, 15.181], [5.478, 6.374, 17.934], [4.763, 10.268, 13.338], [7.367, 6.65, 13.494], [1.962, 5.366, 14.135], [2.976, 7.871, 15.167], [1.421, 8.303, 19.779], [10.463, 10.045, 17.125], [7.048, 7.887, 14.728], [2.685, 5.168, 18.836]]}, "structure_after_r2SCAN": {"cell_angstrom": [10.5, 10.5, 29.0], "elements": "Si Si Si O O Si O Si O O O O O Si O Si O Si O O O Si O O Si O O O O O Si Si Si O Si Si O Si O O O O Si O Si O O O O O Si Si O O O Si Si O O O Si O O Si O O O O O O O O O O Hf O Hf Hf Hf O O Hf O O O O O O Hf Hf O Hf Hf O O Hf Hf O O Hf Hf Hf O O O Hf O Hf O Hf Hf O O O O O Hf O O Hf O O O O O O O O O O Hf O O O O O Hf O O Hf O O O Hf O O O V V V O B O O O B B O O O B V O O O O O O", "tags": "011111111000010101011101111100100011001111100111110000000001000010010111211122221121122112212122121221212111221211121122111121211211222121222221111111111111111111111111", "positions_angstrom": [[6.223, 4.49, 6.374], [6.406, 4.71, 9.409], [8.328, 2.594, 10.578], [4.671, 2.836, 11.474], [8.874, 6.842, 12.457], [1.622, 5.555, 10.424], [1.035, 4.868, 9.116], [10.411, 7.165, 12.149], [0.483, 5.784, 11.55], [4.187, 0.811, 5.723], [7.568, 8.087, 5.825], [6.368, 3.982, 7.902], [7.666, 4.291, 5.626], [10.9, 0.666, 16.549], [9.73, 7.758, 7.306], [3.862, 1.481, 11.588], [4.166, 2.169, 7.917], [5.377, 4.644, 14.275], [9.373, 4.705, 7.56], [8.524, 2.548, 12.154], [2.296, 1.764, 11.653], [1.502, 3.553, 14.396], [4.89, 8.663, 6.178], [5.455, 8.462, 16.413], [3.891, 8.297, 11.558], [7.028, 6.188, 9.839], [3.482, 3.568, 16.694], [6.774, 9.155, 10.358], [3.679, 10.112, 8.017], [10.27, 10.38, 7.034], [7.302, 10.321, 9.298], [9.988, 9.17, 8.047], [6.169, 7.696, 6.634], [6.127, 0.39, 8.199], [6.282, 7.668, 9.827], [4.257, 4.369, 11.372], [9.416, 6.224, 5.276], [9.2, 7.764, 5.771], [9.626, 3.17, 9.777], [2.691, 4.624, 11.151], [1.863, 1.331, 16.953], [0.172, 8.329, 11.062], [1.485, 8.472, 10.09], [8.571, 9.499, 8.724], [10.389, 3.931, 8.573], [4.759, 7.619, 10.395], [7.864, 1.123, 10.06], [7.148, 3.645, 10.319], [2.109, 6.99, 9.867], [3.134, 7.161, 12.48], [9.216, 4.729, 5.93], [3.746, 9.859, 6.397], [6.428, 7.874, 8.257], [5.076, 3.48, 5.768], [2.205, 9.547, 5.856], [0.645, 10.102, 5.7], [0.906, 2.618, 6.031], [0.977, 9.071, 8.668], [0.717, 1.18, 5.228], [4.906, 4.894, 9.994], [3.995, 2.358, 6.297], [5.842, 6.102, 6.335], [2.51, 2.918, 5.905], [4.596, 0.791, 8.68], [4.378, 0.696, 10.264], [0.59, 2.769, 7.651], [10.373, 3.712, 5.354], [2.688, 9.208, 10.921], [10.183, 8.895, 5.005], [4.853, 5.774, 15.31], [4.376, 0.81, 12.97], [4.136, 1.36, 16.18], [10.198, 4.176, 21.965], [5.264, 0.139, 20.101], [6.338, 1.756, 16.116], [5.024, 2.826, 19.521], [1.449, 0.041, 22.258], [6.698, 7.949, 23.355], [3.194, 2.703, 23.357], [6.698, 9.423, 21.966], [0.754, 3.118, 18.904], [1.416, 4.309, 17.56], [6.697, 1.451, 21.772], [4.829, 9.036, 12.653], [4.87, 7.975, 19.882], [4.946, 1.406, 23.73], [1.447, 1.411, 23.73], [8.304, 2.821, 19.735], [6.63, 1.744, 19.685], [10.197, 2.705, 23.357], [3.199, 9.426, 21.972], [10.364, 6.648, 19.578], [6.694, 2.702, 23.357], [0.68, 2.819, 13.17], [1.448, 6.659, 23.731], [10.2, 7.954, 23.359], [5.196, 9.454, 18.587], [3.198, 1.453, 21.772], [3.498, 7.693, 17.778], [4.947, 0.039, 22.257], [4.945, 5.288, 22.25], [8.559, 9.762, 18.24], [6.7, 6.7, 21.768], [8.436, 5.993, 19.964], [8.443, 1.406, 23.728], [9.284, 1.39, 13.559], [6.595, 0.541, 17.855], [1.476, 9.479, 18.623], [8.448, 6.656, 23.724], [1.447, 5.293, 22.254], [6.585, 6.755, 19.668], [1.443, 3.853, 23.784], [10.766, 5.861, 17.828], [1.457, 5.516, 20.21], [9.789, 1.005, 17.747], [4.946, 3.848, 23.778], [10.024, 1.87, 19.708], [5.038, 5.418, 20.065], [10.203, 1.456, 21.774], [3.198, 7.952, 23.357], [6.284, 6.908, 12.397], [8.427, 0.232, 19.99], [7.811, 1.763, 14.918], [7.075, 8.475, 18.672], [8.446, 3.849, 23.78], [6.441, 3.267, 17.284], [10.2, 9.426, 21.97], [9.947, 8.544, 18.881], [8.15, 9.737, 16.155], [6.696, 4.173, 21.965], [3.204, 6.628, 19.704], [6.989, 4.906, 14.037], [4.949, 6.654, 23.724], [3.196, 6.703, 21.77], [10.208, 6.705, 21.771], [0.681, 3.783, 15.741], [8.446, 5.288, 22.253], [1.074, 0.295, 19.949], [3.194, 4.176, 21.969], [8.447, 0.038, 22.257], [4.95, 9.096, 23.782], [8.446, 9.098, 23.783], [1.45, 9.102, 23.787], [4.872, 4.189, 18.182], [5.892, 10.234, 14.423], [0.21, 0.727, 12.194], [10.512, 1.061, 15.091], [4.617, 7.072, 16.599], [2.228, 6.798, 13.918], [7.48, 9.392, 14.682], [2.825, 2.659, 14.556], [1.098, 1.716, 12.309], [3.395, 10.312, 17.862], [8.484, 9.942, 13.47], [0.662, 7.524, 13.574], [3.139, 0.835, 16.994], [3.775, 2.753, 15.575], [4.658, 4.893, 12.854], [5.126, 3.139, 14.915], [5.708, 6.18, 17.746], [5.025, 10.191, 13.33], [7.44, 6.478, 13.359], [1.999, 5.097, 13.999], [2.931, 7.462, 15.225], [1.693, 7.946, 19.763], [11.126, 9.586, 16.8], [7.441, 7.658, 14.667], [3.094, 5.235, 18.279]]}, "run_times": ["melt and quench of 2 cells with the learned potential PET-MAD, 64 runs (168 atoms): 3,073 to 8,856 s each on 4 vCPUs (AMD EPYC, Intel Xeon).", "r²SCAN relaxation, 128 runs (168 atoms): 133 to 904 s each on 16 vCPUs (AMD EPYC, Intel Xeon).", "HSE06 single point, 4 runs (168 atoms): 426 to 1,150 s each on 16 vCPUs (AMD EPYC, Intel Xeon)."]}